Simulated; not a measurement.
{"formula": "Mg7Ag5In", "space_group": "Imm2", "property": "electric field gradients and quadrupole couplings", "method": {"name": "r²SCAN", "program": "dft", "known_error": "In our tests on 74 crystals, 83 quadrupole couplings of various elements lay typically 10% from the measured ones, and within 25% four times in five, though small ones can be far off."}, "notes": ["The gradients are for atoms at rest. Vzz is the tensor's principal value of largest size. A coupling is the size of eQVzz/h, for the isotope's tabulated quadrupole moment Q (Stone, IAEA, INDC(NDS)-0833, 2021). A site's number counts its element's sites in the structure's order.", "Spin–orbit coupling is left out, which can move the gradients at and beside In. In our tests it moved some heavy elements' by next to nothing, and Bi's in Bi₂Se₃ by over half."], "caution": "Some of these results are doubtful; see the notes after them.", "values": {"sites": {"Mg1": {"Vzz_1e21_V_per_m2": 1.01, "asymmetry": 0.32, "isotope": "25Mg", "quadrupole_coupling_size_MHz": 4.87, "highest_NQR_line_MHz": 1.43}, "Mg2": {"Vzz_1e21_V_per_m2": 0.81, "asymmetry": 0.2, "isotope": "25Mg", "quadrupole_coupling_size_MHz": 3.91, "highest_NQR_line_MHz": 1.17}, "Mg3": {"Vzz_1e21_V_per_m2": -1.97, "asymmetry": 0.37, "isotope": "25Mg", "quadrupole_coupling_size_MHz": 9.48, "highest_NQR_line_MHz": 2.77}, "Mg4": {"Vzz_1e21_V_per_m2": -1.42, "asymmetry": 0.42, "isotope": "25Mg", "quadrupole_coupling_size_MHz": 6.83, "highest_NQR_line_MHz": 1.98}, "Mg5": {"Vzz_1e21_V_per_m2": -1.32, "asymmetry": 0.04, "isotope": "25Mg", "quadrupole_coupling_size_MHz": 6.38, "highest_NQR_line_MHz": 1.91}, "Ag1": {"Vzz_1e21_V_per_m2": -10.3, "asymmetry": 0.3}, "Ag2": {"Vzz_1e21_V_per_m2": -7.82, "asymmetry": 0.32}, "In": {"Vzz_1e21_V_per_m2": -1.97, "asymmetry": 0.25, "Vzz_axis": "along b", "isotope": "115In", "quadrupole_coupling_size_MHz": 36.7, "highest_NQR_line_MHz": 6.09}}}, "structure": {"cell": {"a": 5.543, "b": 9.661, "c": 9.731}, "sites": [["Mg", "2a", 0, 0, 0], ["Mg", "2a", 0, 0, 0.3592], ["Mg", "2b", 0, 0.5, 0.0364], ["Mg", "4d", 0, 0.3176, 0.7889], ["Mg", "4d", 0, 0.336, 0.3067], ["Ag", "2b", 0, 0.5, 0.5628], ["Ag", "8e", 0.2489, 0.2406, 0.5442], ["In", "2a", 0, 0, 0.6898]], "relaxed_in": "r²SCAN", "starting_structure": "a calculated one from the Alexandria database"}, "ground_state": {"method": "r²SCAN", "program": "dft", "energy_above_hull_meV_per_atom": 71, "magnetic_order": "none"}, "notes_on_the_results": {"notes": ["At In, a coarser mesh of k-points changes the gradient by 18%.", "By Löwdin's projections, In's p orbital along the axis of Vzz holds 1.19 electrons, and the two across it 1.18 each on average. These counts move charge from anions to cations, so they compare only between sites with like neighbours, and to about 0.03 electron. In our tests an imbalance of under 0.2 electron followed the gradient poorly.", "At Mg1, Mg2, Mg3, Mg4, Mg5, Ag1 and Ag2, a coarser mesh of k-points may change the gradient by up to a quarter, or by 0.04 × 10²¹ V/m² where it is small."]}, "run_times": {"this_property": ["r²SCAN single point with electric field gradients, 2 runs (13 atoms): 20 s (768 k-points) and 25 s (375 k-points) on 16 vCPUs.", "r²SCAN single point (13 atoms, 375 k-points): 28 s on 16 vCPUs (Intel Xeon).", "Together these used 19 vCPU-minutes."]}}